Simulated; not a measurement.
{"material": "amorphous Ge₅₀Si₅₀ oxide", "family": "silicate glasses and oxynitrides", "design": {"base": "Si", "second": "Ge", "second_percent": 50, "third": null, "third_percent": 0, "fourth": null, "fourth_percent": 0, "nitrogen": 0}, "nominal_atomic_percent": {"Ge": 16.67, "O": 66.67, "Si": 16.67}, "method": "One cell of this glass, which learned potentials quenched from the melt and DFT then relaxed. One cell's values scatter about the glass's. Springs kept the hot anions from pairing. So fast a quench leaves more disorder than a real glass has, and the composition may really crystallise or unmix. VASP then calculated the cells in r²SCAN+rVV10 at one k-point, without spin. A cell counts as relaxed if no force is over 0.15 eV/Å. A learned potential proposes how the ions follow a strain or a field, and directions in which it slides are pinned. That can leave one cell's modulus a fifth too high. The moduli are Voigt's averages, an upper bound. Neighbours are counted within 1.32 times the cation's usual distance to its three nearest anions, and their means are over the cations. The mean bond length averages each kind of bond's median. The formation energy is from the elements' crystals and molecules, whose runs had their own cutoff and k-meshes, with no correction. The electrons' responses are plain r²SCAN's. The spectrum is of independent electrons on a finer mesh, with the empty bands raised by HSE06's shift. Tauc's line is fitted where α is 30,000 to 200,000 per cm, and no gap is given where it ends well below the cells' lowest transitions. The index is at 633 nm, from ε∞ in a finite field, with that spectrum's dispersion.", "check_against_measurements": {"summary": "Against measurements on dense films and bulk glasses of oxides and oxynitrides, this method's mean error, and its root-mean-square error in a change, were: density 1% low and 5% (45 cases); Young's modulus 18% low and 21% (29 cases); index 1% high and 3% (34 cases); dielectric constant κ 3% low and 37% (76 cases); Tauc gap 13% low and 23% (31 cases, and 1 with no value). Over amorphous materials of all sorts, they were 1% high and 2% for 50 bond lengths, and 1% high and 13% for 53 coordination numbers. No formation energy or thermal conductivity was compared.", "properties": {"density": {"bar": "met", "least_change_taken_as_resolved": "12%"}, "Young's modulus": {"bar": "missed, with an error in a change of 21% (23% among films), against a bar of 11% and 64% for predicting no change", "least_change_taken_as_resolved": "26%"}, "refractive index": {"bar": "missed, with an error in a change of 4.1% among films, against a bar of 3.5% and 19% for predicting no change", "least_change_taken_as_resolved": "7%"}, "dielectric constant κ": {"bar": "missed, with an error in a change of 37% (45% among films), against a bar of 15% and 90% for predicting no change", "least_change_taken_as_resolved": "57%"}, "Tauc gap": {"bar": "missed, with an error in a change of 23%, against a bar of 9% and 39% for predicting no change", "least_change_taken_as_resolved": "26%"}, "mean bond length": {"bar": "missed, with an error in a change of 2.7% among films, against a bar of 2% and 22% for predicting no change", "least_change_taken_as_resolved": "4%"}, "mean coordination number": {"bar": "missed, with an error in a change of 13% (15% among films), against a bar of 10% and 69% for predicting no change", "least_change_taken_as_resolved": "17%"}}}, "atoms_in_the_cell": {"Ge": 17, "O": 68, "Si": 17}, "density_g_per_cm3": 2.978, "youngs_modulus_gpa": 60.732, "mean_coordination": 4.0, "mean_bond_length_angstrom": 1.683, "formation_energy_ev_per_atom": -2.365, "static_dielectric_constant": 4.62, "refractive_index": 1.545, "tauc_gap_ev": 5.291, "bulk_modulus_gpa": 33.124, "shear_modulus_gpa": 25.423, "electronic_dielectric_constant": 2.354, "hse06_gap_between_levels_at_gamma_ev": 5.835, "failures": [], "structure_from_the_learned_potential": {"cubic_cell_side_angstrom": 11.63, "positions_angstrom": {"Ge": [[3.876, 2.452, 9.078], [9.739, 5.701, 10.978], [3.271, 5.639, 5.323], [5.923, 3.178, 2.923], [8.78, 4.385, 2.956], [5.197, 9.158, 9.039], [3.063, 6.824, 8.329], [10.018, 0.052, 1.1], [8.608, 2.682, 0.385], [9.43, 9.474, 3.083], [10.714, 6.757, 1.981], [6.426, 11.291, 6.694], [5.578, 3.494, 11.526], [7.632, 8.302, 11.055], [5.347, 5.015, 8.974], [1.269, 8.656, 9.928], [3.033, 11.232, 9.706]], "O": [[0.774, 2.336, 3.987], [2.696, 5.863, 6.94], [11.174, 8.637, 10.106], [9.216, 5.871, 2.185], [4.066, 8.242, 8.058], [7.071, 4.411, 3.32], [6.565, 7.702, 5.812], [10.453, 10.85, 8.886], [5.905, 10.644, 1.841], [8.853, 10.731, 2.009], [10.35, 8.464, 1.988], [0.759, 0.97, 8.209], [0.129, 10.659, 6.494], [1.762, 10.164, 9.142], [1.5, 7.297, 8.887], [11.107, 6.24, 0.334], [4.493, 0.304, 3.702], [2.496, 4.224, 4.691], [0.878, 8.779, 4.707], [9.957, 4.592, 6.938], [4.986, 2.839, 4.349], [8.717, 9.569, 10.502], [6.953, 2.429, 11.558], [4.333, 0.949, 1.156], [2.209, 8.395, 11.364], [6.105, 6.025, 7.788], [5.017, 5.6, 5.349], [3.827, 0.752, 8.644], [10.321, 10.225, 4.369], [5.056, 3.436, 8.216], [1.038, 11.343, 4.039], [9.949, 5.498, 9.267], [8.284, 8.514, 3.953], [4.202, 2.757, 10.767], [1.873, 1.225, 1.939], [7.598, 0.65, 7.52], [5.244, 0.814, 6.162], [6.491, 1.55, 2.517], [2.728, 6.943, 4.326], [2.386, 0.571, 11.009], [9.382, 4.018, 11.258], [7.641, 5.305, 5.835], [9.313, 1.164, 11.598], [3.854, 5.781, 9.476], [2.739, 10.497, 1.311], [6.029, 10.16, 7.922], [8.298, 2.733, 6.029], [9.67, 4.329, 4.426], [10.9, 10.722, 11.566], [11.417, 3.375, 8.824], [2.307, 3.083, 8.768], [6.157, 4.82, 10.509], [8.394, 6.763, 11.151], [2.922, 1.696, 5.394], [7.018, 8.48, 1.051], [8.883, 2.873, 8.552], [6.297, 8.156, 9.934], [0.277, 6.55, 3.248], [1.911, 8.304, 2.299], [4.375, 8.47, 1.271], [5.776, 8.639, 3.47], [0.953, 3.007, 6.504], [8.998, 2.909, 2.076], [10.099, 1.033, 7.016], [6.895, 10.314, 5.31], [10.98, 0.822, 2.312], [4.337, 10.155, 10.208], [5.094, 3.886, 1.534]], "Si": [[1.788, 2.841, 5.143], [11.183, 0.009, 7.664], [8.86, 4.252, 5.819], [5.337, 0.422, 2.312], [4.429, 1.401, 4.904], [2.821, 8.908, 1.133], [10.274, 9.983, 10.251], [2.821, 0.424, 0.932], [6.859, 8.809, 4.673], [5.755, 9.038, 1.895], [8.698, 1.801, 7.303], [0.956, 2.584, 8.062], [10.022, 4.085, 8.474], [6.312, 6.138, 6.174], [1.432, 7.643, 3.678], [0.752, 0.999, 3.079], [0.21, 10.25, 4.919]]}}, "structure_relaxed_by_dft": {"cubic_cell_side_angstrom": 11.601, "positions_angstrom": {"Ge": [[3.878, 2.439, 9.039], [9.736, 5.701, 10.947], [3.28, 5.619, 5.306], [5.91, 3.171, 2.93], [8.768, 4.376, 2.937], [5.17, 9.126, 9.03], [3.05, 6.78, 8.324], [9.994, 0.048, 1.082], [8.592, 2.676, 0.355], [9.399, 9.461, 3.073], [10.703, 6.751, 1.979], [6.405, 11.263, 6.69], [5.559, 3.482, 11.504], [7.608, 8.281, 11.046], [5.356, 4.998, 8.962], [1.242, 8.611, 9.9], [2.996, 11.202, 9.671]], "O": [[0.75, 2.343, 3.973], [2.706, 5.816, 6.928], [11.115, 8.583, 10.084], [9.195, 5.87, 2.17], [4.04, 8.21, 8.045], [7.059, 4.413, 3.303], [6.557, 7.691, 5.817], [10.428, 10.811, 8.863], [5.894, 10.611, 1.842], [8.813, 10.715, 1.994], [10.339, 8.461, 1.981], [0.771, 0.968, 8.204], [0.134, 10.646, 6.478], [1.722, 10.128, 9.113], [1.474, 7.244, 8.865], [11.11, 6.233, 0.334], [4.468, 0.313, 3.686], [2.487, 4.215, 4.669], [0.878, 8.767, 4.699], [9.953, 4.574, 6.917], [4.977, 2.835, 4.363], [8.679, 9.563, 10.496], [6.932, 2.407, 11.521], [4.334, 0.942, 1.133], [2.203, 8.352, 11.323], [6.108, 6.009, 7.773], [5.025, 5.584, 5.324], [3.812, 0.737, 8.601], [10.292, 10.216, 4.357], [5.075, 3.417, 8.186], [1.04, 11.321, 4.017], [9.937, 5.511, 9.233], [8.263, 8.49, 3.945], [4.183, 2.752, 10.732], [1.881, 1.241, 1.934], [7.564, 0.663, 7.522], [5.213, 0.806, 6.161], [6.489, 1.544, 2.522], [2.734, 6.938, 4.329], [2.363, 0.595, 10.966], [9.379, 4.009, 11.202], [7.647, 5.302, 5.806], [9.299, 1.156, 11.54], [3.854, 5.748, 9.474], [2.713, 10.475, 1.277], [6.018, 10.119, 7.912], [8.279, 2.728, 6.008], [9.671, 4.306, 4.402], [10.892, 10.682, 11.534], [11.386, 3.362, 8.828], [2.317, 3.09, 8.722], [6.166, 4.814, 10.503], [8.381, 6.749, 11.134], [2.895, 1.695, 5.386], [7.008, 8.443, 1.077], [8.844, 2.889, 8.539], [6.27, 8.122, 9.928], [0.279, 6.531, 3.259], [1.894, 8.286, 2.29], [4.359, 8.45, 1.266], [5.747, 8.617, 3.482], [0.923, 3.008, 6.49], [8.977, 2.899, 2.052], [10.076, 1.047, 7.019], [6.884, 10.299, 5.299], [10.952, 0.824, 2.291], [4.303, 10.13, 10.192], [5.065, 3.867, 1.541]], "Si": [[1.763, 2.843, 5.131], [11.161, 0.014, 7.655], [8.857, 4.241, 5.794], [5.329, 0.422, 2.303], [4.404, 1.397, 4.901], [2.806, 8.884, 1.121], [10.24, 9.947, 10.227], [2.813, 0.436, 0.914], [6.841, 8.79, 4.673], [5.736, 9.006, 1.904], [8.668, 1.809, 7.296], [0.952, 2.585, 8.048], [10.001, 4.086, 8.46], [6.315, 6.124, 6.159], [1.436, 7.63, 3.677], [0.748, 1.008, 3.062], [0.211, 10.236, 4.906]]}}, "run_times": ["melt and quench on the learned potential PET-MAD-S 1.6 (with VASP's single points, to correct its pressure), 6 runs (102 atoms): 4,140 to 12,343 s each on 4 vCPUs (AMD EPYC, Intel Xeon).", "r²SCAN+rVV10 relaxation in VASP, 6 runs (102 atoms): 660 to 1,253 s each on 16 vCPUs (AMD EPYC, Intel Xeon).", "r²SCAN response to a field in VASP, 4 runs (102 atoms): 1,371 to 3,513 s each on 16 vCPUs (AMD EPYC, Intel Xeon).", "r²SCAN+rVV10 force constants in VASP, 4 runs (102 atoms): 1,159 to 1,929 s each on 16 vCPUs (AMD EPYC).", "r²SCAN+rVV10 elastic constants in VASP, 6 runs (102 atoms): 1,982 to 3,328 s each on 16 vCPUs (AMD EPYC, Intel Xeon).", "HSE06 levels in VASP, 4 runs (102 atoms): 207 to 339 s each on 16 vCPUs (AMD EPYC).", "r²SCAN optical spectrum in VASP, 4 runs (102 atoms): 770 to 1,156 s each on 16 vCPUs (AMD EPYC, Intel Xeon).", "r²SCAN response to a field in VASP (again, by damped steps, as the Born charges had missed their sum rule), 2 runs (102 atoms): 1,600 to 3,759 s each on 16 vCPUs (AMD EPYC, Intel Xeon)."]}